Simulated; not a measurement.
{"property": "binding of a point defect to a dislocation", "host": "GaAs", "host_structure": "zinc-blende", "dislocation": "90° Shockley partial", "burgers_vector": "1/6⟨112⟩, 2.31 Å long", "line": "⟨110⟩", "glide_plane": "{111}", "core": "As core", "form": "glide set, with the double-period reconstruction", "defect": "N in place of As", "series": ["Substitutes for As, and its vacancy, at the 90° Shockley partial (As core; double period) in GaAs, by defect", "N in place of As at the dislocations of GaAs, by dislocation"], "definition": "The defect's energy in the perfect crystal less that at its best place found at the core, each over the same cell without it, so that a positive value means attraction. The defect is defined by the atoms added and removed, and may take any shape. The main value has the Fermi level at the middle of each method's own gap, and on each side the charge that HSE06 makes stable there, among those found. The cores' own bands keep their filling.", "cell": "A periodic cell of 576 atoms, 16.0 Å long along the line, has two straight dislocations of opposite sign, joined by a ribbon of intrinsic stacking fault. Each lies 20 Å from the nearest other, and the cell was strained to cancel its mean stress, except along the line. The two cores are chemically unlike, and can carry opposite charges, which shifts each one's electrostatic potential. One dislocation takes the defect.", "method": "Plane-wave PAW DFT in our DFT code, at 0 K, with no vibrations or spin–orbit coupling. Every run has a cutoff of 330 eV (the middle of its fade, and below the program's default for many elements), with our DFT code's larger frozen core for As, and Gaussian smearing of 0.01 eV. r²SCAN relaxed the structures, at its own lattice. The values in HSE06 and a dielectric-dependent r²SCAN hybrid (8.6% exact exchange, which is 1/ε∞ in r²SCAN) are single points on those. Each supercell's energy follows our DFT code's search for lower electronic states, magnetic ones included. The reference is a perfect supercell of 576 atoms with the same length along the line. Forces are under 0.02 eV/Å, at the k-point (¼, ¼, ¼). Charged cells have Kumagai and Oba's correction, with r²SCAN's static permittivity (a mean of 13.7), and the two cells are aligned by the potential at the atoms farthest from the cores. A charge counts only where our own test finds its carriers bound to the defect, and not spread through the cell or along a core. A carrier that only a hybrid's own relaxation would trap is missed.", "search": "At the core the learned potential PET-MAD made 64 relaxations, from unlike sites and from random leaps. At each charge of the main search another learned potential relaxed 44 starts. DFT relaxed 16 structures: the lowest of those and some sites picked for their strain or bonding, and at other charges its own lowest and some with a bond opened. The perfect crystal was searched likewise, with 4 in DFT.", "known_errors": "This kind of calculation missed its small check against measurements. In Si, r²SCAN binds neutral O 44% and neutral B 90% more strongly than measured, and neutral Au 53% more weakly, though measurements average over sites. A weaker check of sites, mostly against images of nitride alloys, passed with 9 of 10: in eight cases in GaN, AlN and diamond (four from one experiment) r²SCAN puts the solute on the observed side of the core, as its size alone would, and in GaN it picks the dislocation that gathers more Al, but not the one that gathers more Mg. Binding energies in other hosts, and the charge levels, are unchecked. In 15 repeats, a cell with 1.8 times the atoms changed r²SCAN's binding by 0.025 eV (3%) on average, and by up to 0.08 eV (20%) for a charged dopant in GaAs. In 5, a longer line changed it by 0.016 eV (1%) on average. In 29 random cases, two searches from different seeds, one twice as wide and neither with exchanges of atoms, gave main values within 0.05 eV in 25. For a vacancy and an interstitial in SiC they differed by 0.6 and 0.7 eV (19 and 66%). In 6 cases the energy at some charge differed by over 0.1 eV, so the other charges and the levels are less sure. On 67 bindings in 14 semiconductors, r²SCAN in VASP differed by 0.024 eV (2%) on average, and at most by 0.18 eV (43%), for Cu in InP. That leaves out five in which VASP ended in another spin state, and those in which it gave no value. In 58 tests of r²SCAN, PBEsol and RPBE on small cells, these settings gave forces within 0.5% of those at 600 eV with the default cores.", "charge": {"at_the_core": 0, "in_the_perfect_crystal": 0}, "binding_energy_eV": {"r²SCAN": 0.89, "HSE06": 0.92, "dielectric-dependent r²SCAN hybrid": 0.93}, "agreement": "All find attraction. They span 0.04 eV, or 4% of their mean size.", "by_charge": {"+2": {"r²SCAN at the core": "leaves holes in a band", "r²SCAN in the perfect crystal": "leaves holes in a band"}, "0": {"r²SCAN at the core": "4 Ga at 2.00–2.05 Å, 0.0 μB", "r²SCAN in the perfect crystal": "4 Ga at 2.07 Å, 0.0 μB", "binding_eV": {"r²SCAN": 0.89, "HSE06": 0.92}}, "−1": {"r²SCAN at the core": "not calculated", "r²SCAN in the perfect crystal": "4 Ga at 2.06 Å, 1.0 μB, and metastable, as freeing carriers to a band gains 0.38 eV"}, "−2": {"r²SCAN at the core": "3 Ga at 1.87–1.90 Å, 0.0 μB, but not stable while the clean core is neutral, so the core itself may hold these carriers", "r²SCAN in the perfect crystal": "4 Ga at 2.05 Å, 0.0 μB, and metastable, as freeing carriers to a band gains 0.89 eV"}}, "charge_levels": {"about": "Transitions between the charges that count, in eV above the perfect crystal's valence edge, so with no shallow, hydrogen-like ones. HSE06 has only the charges that r²SCAN makes stable in or near its gap, at the core or in the crystal. The core's are given only within the window in which the clean core stays neutral, as judged by the clean array's bands and by opening a bond to trap two carriers. Here it's narrowed by a deeper trap, which separate runs found by relaxing a guest's charged form without the guest.", "r²SCAN": {"crystal's_gap": 0.96, "in_the_perfect_crystal": "none found", "window": [0.2, 0.51], "at_the_core": "none found", "binding_eV_with_the_Fermi_level_at_the_window's_ends": [0.89, 0.94]}, "HSE06": {"crystal's_gap": 1.36, "in_the_perfect_crystal": "none found", "window": [0.25, 0.78], "at_the_core": "none found", "binding_eV_with_the_Fermi_level_at_the_window's_ends": [0.92, 0.98]}}, "by_place": {"about": "r²SCAN's binding at each unlike place that it relaxed, with the charge 0 there and in the perfect crystal. It leaves out 2 where the defect didn't hold that charge or the other dislocation changed, which may be lower.", "columns": ["x from the core's middle (Å)", "y", "the clean site's volume (% over the crystal's)", "nearest atoms", "binding (eV)"], "rows": [[-2.1, -3.8, -6.0, "4 Ga at 2.00–2.05 Å", 0.89], [1.3, -3.8, -5.2, "4 Ga at 2.01–2.05 Å", 0.7], [1.3, -3.8, -4.6, "4 Ga at 2.02–2.08 Å", 0.55], [-9.1, 9.5, 0.2, "4 Ga at 2.07 Å", -0.02, "between the dislocations"], [0.4, 2.9, 6.9, "4 Ga at 2.07–2.18 Å", -0.6]]}, "structures_in_r²SCAN": {"about": "Of the main states. Atoms are given in Å from the guest, with z along the line, and at the core y normal to {111}. The crystal's nearest neighbours are 2.45 Å apart. A Löwdin charge depends on its basis, and suits only a comparison of the two places.", "clean_core": {"period_ang": 8.02, "in_8.02_ang_of_line": {"rings_of_3_4_5_or_7_atoms": {"5": 4, "7": 8}, "atoms_without_their_four_usual_neighbours": {"As bonded to 1 As and 3 Ga": 4}}, "shortest_and_longest_bonds_ang": {"Ga–As": [2.39, 2.58], "As–As": [2.51, 2.51]}, "least_and_greatest_bond_angle_deg": [94, 133]}, "at_the_core": {"ang_from_the_core's_middle": 4.3, "side": "the extra half-plane's (compressed)", "clean_site's_Voronoi_volume_percent_over_the_crystal's": -6.0, "clean_site's_neighbours": {"Ga": 4}, "electron's_potential_energy_at_the_clean_site_over_the_far_atoms'_eV": -0.07, "nearest_atoms": "4 Ga at 2.00–2.05 Å", "ang_off_its_site": 0.07, "host_atoms_that_moved_over_0.3_bonds": 0, "Lowdin_charge_e": -0.73, "moment_added_to_the_cell_muB": 0.0, "atoms": ["N 0.00 0.00 0.00", "Ga 1.87 0.69 0.17", "Ga -0.93 0.71 1.66", "Ga -0.02 -2.03 -0.02", "Ga -0.85 0.77 -1.70", "As 1.63 3.16 0.71", "As -0.65 3.17 1.68", "As 3.27 -0.01 -1.77", "As -3.22 0.14 -1.97", "As -3.27 0.09 1.92", "As 1.08 -3.08 1.95", "As -2.25 -3.07 -0.03", "As 1.07 -3.10 -1.96", "As 3.28 0.01 2.07", "As 0.06 0.13 3.90", "As -0.66 3.28 -2.03", "As 0.06 0.13 -3.92"]}, "in_the_perfect_crystal": {"nearest_atoms": "4 Ga at 2.07 Å", "ang_off_its_site": 0.0, "host_atoms_that_moved_over_0.3_bonds": 0, "Lowdin_charge_e": -0.71, "moment_added_to_the_cell_muB": 0.0, "relaxation_volume_from_the_cell's_pressure_ang3": -29.3, "atoms": ["N 0.00 0.00 0.00", "Ga 0.00 -2.07 0.00", "Ga 1.95 0.69 0.00", "Ga -0.97 0.69 1.69", "Ga -0.97 0.69 -1.69", "As 3.37 0.00 -1.95", "As 3.37 0.00 1.95", "As 1.12 -3.17 -1.95", "As 1.12 -3.17 1.95", "As -1.12 3.18 -1.95", "As -1.12 3.18 1.95", "As 2.24 3.18 0.00", "As -3.37 0.00 1.95", "As -3.37 0.00 -1.95", "As -2.25 -3.18 0.00", "As 0.00 0.00 3.91", "As 0.00 0.00 -3.91"]}}, "run_times": ["r²SCAN relaxation of the host alone in the dipole's cell, with a search for lower electronic states, in our DFT code (576 atoms): 49 s on one H100.", "a search of a defect's sites and shapes, with the learned potential PET-MAD, 2 runs (576 atoms): 164 to 268 s each on 16 vCPUs (AMD EPYC, Intel Xeon).", "r²SCAN relaxation of the defect in the dipole's cell, with a search for lower electronic states, in our DFT code, 16 runs (576 atoms): 49 to 105 s each on one H100.", "relaxations with a learned potential, and not DFT, 7 runs (576 atoms): 4 to 10 s each on one shared H100.", "r²SCAN relaxation of the host after the guest has left, in the dipole's cell, with a search for lower electronic states, in our DFT code (576 atoms): 74 s on one H100.", "HSE06 single point of the defect in the dipole's cell, with a search for lower electronic states, in our DFT code, 2 runs (576 atoms): 106 to 110 s each on one H100.", "HSE06 single point of the host alone in the dipole's cell, with a search for lower electronic states, in our DFT code (576 atoms): 87 s on one H200.", "r²SCAN relaxation of carriers that the clean core traps, in the dipole's cell, with a search for lower electronic states, in our DFT code, 2 runs (576 atoms): 57 to 72 s each on one H200.", "HSE06 single point of carriers that the clean core traps, in the dipole's cell, with a search for lower electronic states, in our DFT code (576 atoms): 92 s on one H200.", "dielectric-dependent r²SCAN hybrid single point of the defect in the dipole's cell, with a search for lower electronic states, in our DFT code (576 atoms): 133 s on one H100.", "dielectric-dependent r²SCAN hybrid single point of the host alone in the dipole's cell, with a search for lower electronic states, in our DFT code (576 atoms): 120 s on one H200.", "r²SCAN relaxation of the host alone in the perfect supercell, with a search for lower electronic states, in our DFT code (576 atoms): 41 s on one H100.", "r²SCAN relaxation of the defect in the perfect supercell, with a search for lower electronic states, in our DFT code, 4 runs (576 atoms): 47 to 74 s each on one H100.", "HSE06 single point of the defect in the perfect supercell, with a search for lower electronic states, in our DFT code, 2 runs (576 atoms): 106 to 119 s each on one H100.", "HSE06 single point of the host alone in the perfect supercell, with a search for lower electronic states, in our DFT code (576 atoms): 87 s on one H200.", "dielectric-dependent r²SCAN hybrid single point of the defect in the perfect supercell, with a search for lower electronic states, in our DFT code (576 atoms): 128 s on one H100.", "dielectric-dependent r²SCAN hybrid single point of the host alone in the perfect supercell, with a search for lower electronic states, in our DFT code (576 atoms): 114 s on one H200."]}